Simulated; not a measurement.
{"formula": "AgScV2O7", "space_group": "C2", "property": "dielectric response", "method": {"name": "r²SCAN perturbation theory, at 0 K", "program": "dft", "known_error": "In our tests against measurements, in r²SCAN, electronic permittivities under 5, in transition metals' compounds, were typically 10% off (4 crystals), and static ones under 20 were 4% off (85, mostly measured at room temperature)."}, "notes": ["The indices and the reflectance, at normal incidence, hold well below the gap and above the vibrations, and the polarisability is by Clausius and Mossotti's relation. A single permittivity is a mean over directions, and the single index and the reflectance follow from the mean electronic permittivity. The principal indices are listed lowest first, and the birefringence is their spread.", "Tensors have x along a and y in the plane of a and b, and a Born tensor is that of the atom at its site's listed position, with a row for each direction of the field. An element's sites are numbered in the structure's order.", "The listed frequencies are harmonic, at Γ and transverse, with each degenerate set given once. Stability away from Γ wasn't calculated.", "The static permittivity is for a cell that keeps its shape, so it leaves out any part from a piezoelectric strain.", "The remaining notes are on the crystal's structure and ground state.", "r²SCAN puts Cu's and Ag's filled d levels too high, so such a compound's gap is typically 0.8 to 1.5 eV too narrow, and can close."], "structure": {"cell": {"a": 7.296, "b": 8.554, "c": 4.951, "beta": 103.48}, "sites": [["Ag", "2a", 0, 0, 0], ["Sc", "2a", 0, 0.6077, 0], ["V", "4c", 0.2082, 0.2661, 0.4141], ["O", "2b", 0, 0.1931, 0.5], ["O", "4c", 0.1252, 0.7846, 0.2859], ["O", "4c", 0.1613, 0.4393, 0.2528], ["O", "4c", 0.2239, 0.635, 0.8028]], "relaxed_in": "r²SCAN", "starting_structure": "a calculated one from the Open Quantum Materials Database"}, "values": {"static_permittivity": 14.2, "electronic_permittivity": 4.59, "ionic_permittivity": 9.65, "refractive_index": 2.14, "principal_refractive_indices": [2.098, 2.1, 2.226], "birefringence": 0.128, "reflectance_below_the_gap": 0.132, "electronic_polarisability_Å3_per_formula_unit": 19.5, "static_permittivity_tensor": [[15.5, 0, -3.1], [0, 10.9, 0], [-3.1, 0, 16.4]], "electronic_permittivity_tensor": [[4.51, 0, 0.22], [0, 4.41, 0], [0.22, 0, 4.85]], "born_charges_e": [{"site": "Ag", "mean": 1.21, "tensor": [[1.15, 0, 0.23], [0, 1.19, 0], [0.13, 0, 1.29]]}, {"site": "Sc", "mean": 5.12, "tensor": [[5.04, 0, 0.31], [0, 4.83, 0], [-0.07, 0, 5.5]]}, {"site": "V", "mean": 4.42, "tensor": [[4.75, 0.11, -0.05], [-0.6, 3.99, -0.02], [-0.13, -0.27, 4.52]]}, {"site": "O1", "mean": -2.31, "tensor": [[-5.11, 0, 1.24], [0, -0.79, 0], [1.4, 0, -1.04]]}, {"site": "O2", "mean": -2.13, "tensor": [[-1.79, -0.11, -1.55], [-0.09, -1.23, -0.16], [-1.39, -0.35, -3.36]]}, {"site": "O3", "mean": -2.15, "tensor": [[-1.15, 0.47, -0.34], [0.61, -3.38, 1.61], [-0.43, 1.89, -1.92]]}, {"site": "O4", "mean": -2.15, "tensor": [[-2.35, -0.75, 1.05], [-1.04, -1.99, 1.29], [1.22, 1.22, -2.12]]}], "infrared_active_frequencies_cm-1": [30, 79, 95, 101, 120, 141, 177, 180, 201, 241, 272, 285, 297, 309, 310, 330, 342, 352, 364, 369, 410, 434, 535, 707, 782, 795, 828, 828, 905, 927], "permittivity_that_each_adds": [2.26, 0.07, 0.04, 0.13, 0.12, 0.01, 0.42, 0.19, 0.48, 1.08, 0.08, 0.26, 0.59, 0.67, 0.4, 0.41, 0.0, 0.0, 0.01, 0.15, 0.3, 0.05, 0.01, 0.74, 0.37, 0.58, 0.12, 0.08, 0.01, 0.03], "other_optical_frequencies_cm-1": [], "highest_polar_longitudinal_frequency_cm-1": 971}, "ground_state": {"method": "r²SCAN", "program": "dft", "energy_above_hull_meV_per_atom": 0, "magnetic_order": "none"}, "notes_on_the_results": {"notes": ["Of the 9.65 that the ions add to the mean permittivity, 2.26 comes from the vibration at 30 cm⁻¹ (kinetic energy 70% Ag, 14% O and 12% V) and 1.08 from that at 241 cm⁻¹ (50% O and 39% Sc). The polar vibrations' mean frequency, weighted by what each adds and taken over inverse squares, is 61 cm⁻¹.", "The lowest optical vibration's kinetic energy is 70% Ag, 14% O and 12% V, and the highest one's 91% O."]}, "run_times": {"this_property": ["r²SCAN DFPT Γ-point phonons, permittivity and Born charges with their ground state (11 atoms, 120 k-points, further k-points of its own for the field's response): 35 s on 16 vCPUs (AMD EPYC)."]}}